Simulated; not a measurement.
{"formula": "Sm2ZrS5", "space_group": "Pnma", "property": "relaxed structure and formation energy", "method": {"name": "r²SCAN", "program": "our DFT code", "known_error": "On compounds of trivalent lanthanides with 4f in the core in our tests, it missed measured volumes by 1.5% and five formation enthalpies by 0.1 eV per atom on average. Its competing phases and elements may have used any of our builds. Put on one zero, their energies agreed within 0.13 meV per atom in nine of ten, but about one magnetic run in fifty ended in another state."}, "notes": ["A learned potential took the relaxation's first steps, and DFT finished it. No distortion of lower symmetry was looked for, except any that an order of spins or orbitals brings, so the crystal may be unstable against one.", "The hull is built from a list of measured and predicted phases of these elements, in the same method. Most of those were relaxed by a learned potential and then loosely by DFT, which in a few left the potential's cell as it was.", "A label such as S1 counts that element's sites, in the structure's order.", "Our list of phases has no other structure of this formula, so none was compared.", "Sm is calculated as trivalent, with its 4f electrons held in the core, so their moment and levels are left out. Its PAW file is pslibrary's, regenerated with an added f projector that was set by agreement with VASP.", "Holding 4f in the core leaves false steps in formation energy from one lanthanide to the next. The energy above the hull mostly cancels these steps. A frozen 4f shell overstates the lanthanides' contraction. In our r²SCAN tests against measured cells, insulators' volumes were typically 2% too large with Pr or Nd and 1 to 2% too small with Dy to Tm, against 0.5% too large with Y, La or Lu. Sm's empty 4f level may really lie below the conduction band, and narrow the gap.", "The gap in r²SCAN is typically 20 to 30% too narrow, by our tests."], "values": {"formation_energy_eV_per_atom": -2.211, "energy_above_hull_meV_per_atom": 0, "band_gap_eV": 1.41, "gap_is_direct": true, "least_direct_gap_eV": 1.41, "density_g_per_cm3": 5.43, "volume_Å3_per_atom": 21.09, "magnetic_order_without_4f_moments": "none", "dimensions_of_bonding": 3, "is_polar": false, "nearest_neighbours_Å": {"Zr–S": 2.54, "Sm–S": 2.86}, "neighbours": {"Sm": "8 S at 2.86 to 3.02 Å [1 more S at 3.87 Å]", "Zr": "7 S at 2.54 to 2.72 Å", "S1": "1 Zr at 2.62 Å and 4 Sm (2 at 2.86 and 2 at 2.90 Å)", "S2": "1 Zr at 2.70 Å and 4 Sm (2 at 2.91 and 2 at 3.02 Å)", "S3": "1 Zr at 2.72 Å and 4 Sm (2 at 2.89 and 2 at 2.90 Å)", "S4": "2 Zr at 2.54 and 2.68 Å and 2 Sm at 2.88 and 2.90 Å"}, "shortest_distances_of_other_pairs_Å": {"Sm–Sm": 3.92}, "lowest_mixture_of_other_formulas": [{"formula": "Sm2S3", "space_group": "Pnma", "share_of_atoms": 0.625, "formation_energy_eV_per_atom": -2.403, "structure_is_from": "the Materials Project"}, {"formula": "ZrS2", "space_group": "P-3m1", "share_of_atoms": 0.375, "formation_energy_eV_per_atom": -1.793, "structure_is_from": "the Materials Project"}], "energy_above_that_mixture_meV_per_atom": -37}, "structure": {"cell": {"a": 11.648, "b": 7.893, "c": 7.342}, "sites": [["Sm", "8d", 0.1775, 0.0017, 0.0277], ["Zr", "4c", 0.4929, 0.25, 0.0761], ["S", "4c", 0.207, 0.25, 0.315], ["S", "4c", 0.3171, 0.25, 0.8368], ["S", "4c", 0.4962, 0.25, 0.4462], ["S", "8d", 0.09, 0.036, 0.6622]], "relaxed_in": "r²SCAN", "before_relaxation": {"source": "a calculated one from the Materials Project", "space_group": "Pnma", "cell": {"a": 11.634, "b": 7.9, "c": 7.344}, "sites": [["Sm", "8d", 0.1774, 0.0016, 0.0286], ["Zr", "4c", 0.4927, 0.25, 0.0764], ["S", "4c", 0.2071, 0.25, 0.3159], ["S", "4c", 0.3167, 0.25, 0.8383], ["S", "4c", 0.4962, 0.25, 0.4464], ["S", "8d", 0.0894, 0.0362, 0.6631]]}}, "notes_on_the_results": {"notes": ["Through its 8 S, Sm shares faces with 4 Sm, edges with 1 Sm and 4 Zr, and corners with 6 Sm and 2 Zr. Through its 7 S, Zr shares edges with 8 Sm and 2 Zr, and corners with 4 Sm.", "The formation energy is relative to rhombohedral Sm, ω-Zr (lower in r²SCAN than its usual form) and orthorhombic S₈.", "The relaxed crystal is itself among the listed phases, one from the Materials Project, and the Materials Project or the COD lists a sample in its space group.", "No moments survive from a start with parallel spins.", "The band gap is direct, at Γ."]}, "run_times": {"relaxation_and_ground_state": ["The learned potential PET-OMat, first guess at the structure, which DFT may not use (32 atoms): 8 s on 4 vCPUs (Intel Xeon).", "Our DFT code, r²SCAN single point, 2 runs (32 atoms): 15 s (18 k-points, spin-polarised) and 16 s (72 k-points) on 16 vCPUs (AMD EPYC).", "Our DFT code, r²SCAN relaxation (32 atoms, 18 k-points, 6 steps): 18 s on 16 vCPUs (AMD EPYC).", "Our DFT code, r²SCAN single point with band energies (32 atoms, 18 k-points, bands at 54 k-points): 28 s on 16 vCPUs (AMD EPYC).", "Our DFT code, r²SCAN single point with band energies (32 atoms, 18 k-points, bands at 4 k-points): 29 s on 4 vCPUs (AMD EPYC).", "Together these used 23 vCPU-minutes."]}}